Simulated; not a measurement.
{"formula": "Cs3AgCa2F9", "space_group": "C2/m", "property": "effective masses", "method": {"name": "r²SCAN without spin–orbit coupling or phonons, as the bare bands' conductivity masses, averaged over each edge's carriers at 300 K", "program": "The DFT code and BoltzTraP2 26.3.1"}, "notes": ["A carrier's mass is the harmonic mean over directions.", "The distance to the next band is the least at one k-point, among the states within 0.1 eV of the edge.", "A density-of-states mass is that of one band with both spins which would hold as many carriers.", "The moments are held in their order, which a real crystal may have lost at 300 K. Another order, even of nearly the same energy, can halve or double a heavy mass.", "Values are capped at 50 mₑ. A heavier mass is only rough, and the interpolation's noise can make it far too light.", "Coordinates of k are in the reciprocal axes of the conventional cell.", "The remaining notes are on the crystal's structure and ground state.", "r²SCAN can choose the wrong magnetic order, or give one to a crystal that really has none."], "caution": "Some of these results are doubtful; see the notes after them.", "values": {"electron_mass_mₑ": "over 50", "electron_masses_by_direction_mₑ": {"at 14° from the normal to the bc plane": 29, "along b": "over 50", "at 14° from c": "over 50"}, "electron_density_of_states_mass_mₑ": 13, "effective_density_of_conduction_states_at_300_K_per_cm3": 1.2e+21, "conduction_bottom_at": "near k = (0.82, 0, 0.27)", "distance_to_the_next_conduction_band_of_its_spin_eV": 4.82, "distance_to_the_conduction_bottom_of_the_other_spin_eV": 4.77, "hole_mass_mₑ": 44, "hole_masses_by_direction_mₑ": {"along b": 22, "at 19° from [10−1]": 43, "along [101]": "over 50"}, "hole_density_of_states_mass_mₑ": 14, "effective_density_of_valence_states_at_300_K_per_cm3": 1.3e+21, "valence_top_at": "zone-boundary point k = (0, 0, 0.5)", "distance_to_the_next_valence_band_of_its_spin_eV": 1.04, "distance_to_the_valence_top_of_the_other_spin_eV": 0.37}, "structure": {"cell": {"a": 10.914, "b": 6.42, "c": 7.801, "beta": 91.79}, "sites": [["Cs", "2a", 0, 0, 0], ["Cs", "4i", 0.3364, 0, 0.3385], ["Ag", "2c", 0, 0, 0.5], ["Ca", "4i", 0.331, 0, 0.8344], ["F", "2b", 0, 0.5, 0], ["F", "4e", 0.25, 0.25, 0], ["F", "4i", 0.155, 0, 0.6624], ["F", "8j", 0.0894, 0.2537, 0.3318]], "relaxed_in": "r²SCAN", "starting_structure": "a calculated one from the Alexandria database"}, "ground_state": {"method": "r²SCAN", "program": "dft", "energy_above_hull_meV_per_atom": 28, "magnetic_order": "ferromagnetic", "kind_of_order_is_decided_in_this_method": false}, "notes_on_the_results": {"notes": ["The conduction band comes within 0.02 eV of its bottom at the zone-boundary point k = (1, 0, 0) too.", "Electrons, whose edge lies at a point near k = (0.82, 0, 0.27): 29.4 mₑ at 14° from the normal to the bc plane, 77 along b and 150 at 14° from c, with a harmonic mean of 56. Their band comes within 0.02 eV of that edge at the zone-boundary point k = (1, 0, 0), where the gap counts as direct. Their density-of-states mass, that of one band with both spins which would hold as many carriers as all their valleys do, is 13.0 mₑ. At the edge's own wavevector, the next band of its spin lies 5.91 eV higher. Among the states within 0.1 eV of the edge, that vertical distance falls to about 4.82 eV. The other spin's edge lies about 4.77 eV higher.", "The valence band comes within 0.02 eV of its top at the zone-boundary point k = (1, 0, 0) too.", "Holes, whose edge lies at the zone-boundary point k = (0, 0, 0.5): 22.4 mₑ along b, 42.7 at 19° from [10−1] and 9500 along [101], with a harmonic mean of 44.0. Their band comes within 0.02 eV of that edge at the zone-boundary point k = (1, 0, 0), where the gap counts as direct. Their density-of-states mass, that of one band with both spins which would hold as many carriers as all their valleys do, is 14.0 mₑ. At the edge's own wavevector, the next band of its spin lies 1.16 eV lower. Among the states within 0.1 eV of the edge, that vertical distance falls to about 1.04 eV. The other spin's edge lies about 0.37 eV lower.", "The gap of these bands, 0.84 eV, is well under HSE06's, 2.61, so their edges may be other states than the real ones, or have other shapes.", "The remaining notes are on the crystal's structure and ground state.", "The crystal's relaxation began in space group P-3m1 with 15 atoms in the primitive cell, and didn't keep that symmetry.", "The magnetic order is undecided, since the lowest states are too close to rank with confidence.", "Without a U, the gap in r²SCAN of a compound with moments on an open d shell can be several times too narrow."], "on_the_method": {"known_error": "We have no test on magnets or on bands as narrow as its electrons' and holes', whose masses depend strongly on the functional, and whose real carriers often hop as small polarons."}}, "run_times": {"this_property": ["r²SCAN single point with band energies, 5 runs (15 atoms, 144 k-points, spin-polarised): from 6 s (bands at 1 k-point) to 53 s (bands at 320 k-points) on 16 vCPUs, summing to 2.5 min.", "BoltzTraP2, band interpolation and Boltzmann transport (15 atoms, 3 bands, 80 irreducible k-points): 3 s on 4 vCPUs (AMD EPYC).", "Together these used 41 vCPU-minutes."]}}